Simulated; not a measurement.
{"formula": "Y6MgAl5", "space_group": "Cmmm", "property": "electron–phonon coupling and superconductivity", "method": {"name": "Harmonic phonons and their coupling to the electrons by linear response in r²SCAN, without spin–orbit coupling, and then the isotropic Eliashberg equations, with an assumed μ* of 0.13, the conventional value (arXiv:cond-mat/9604124), which we take at the phonons' root mean square energy", "program": "dft", "known_error": "In our tests on 39 superconductors it gave 0.3 to 5.5 times the measured transition temperature, and typically 1.3 times, on 20 its λ was typically 1.5 times the value inferred from experiment, and a few metals that hardly superconduct, or don't, got transitions of up to 12 K."}, "notes": ["The mesh of phonons stands for a supercell 13 Å wide. The electrons' smearing of 0.4 eV, with which the phonons were calculated, can hide a weak charge-density wave. For the sums over the Fermi surface, the phonons and their coupling were interpolated onto a much denser mesh.", "A transition temperature of zero means that none was found down to 0.1 K."], "caution": "Some of these results are doubtful; see the notes after them.", "values": {"electron_phonon_coupling_lambda": 0.19, "lambda_by_the_element_that_moves": {"Y": 0.12, "Mg": 0.01, "Al": 0.06}, "three_lowest_branches_share_of_lambda_percent": 16, "most_strongly_coupled_share_of_the_zone_that_gives_half_of_lambda_percent": 46, "superconducting_temperature_K": 0.0, "superconducting_temperature_at_other_mu_star_K": {"0.10": 0, "0.16": 0}, "superconducting_temperature_anisotropic_K": 0.0, "sommerfeld_coefficient_with_phonon_enhancement_mJ_per_K2_per_mol_of_formula_units": 12, "states_of_both_spins_at_fermi_level_per_eV_per_atom": 0.36, "plasma_energy_eV": 3.0, "root_mean_square_fermi_speed_1e6_m_per_s": 0.47, "coupling_weighted_logarithmic_mean_phonon_energy_meV": 16, "coupling_weighted_root_mean_square_phonon_energy_meV": 20, "lambda_times_mean_square_phonon_energy_meV2": 76, "phonon_energy_below_which_half_of_lambda_lies_meV": 15, "highest_phonon_energy_meV": 35}, "structure": {"cell": {"a": 5.131, "b": 15.435, "c": 7.237}, "sites": [["Y", "4k", 0, 0, 0.2568], ["Y", "8n", 0, 0.3301, 0.2507], ["Mg", "2b", 0.5, 0, 0], ["Al", "2c", 0.5, 0, 0.5], ["Al", "4i", 0, 0.1599, 0], ["Al", "4j", 0, 0.1654, 0.5]], "relaxed_in": "r²SCAN", "starting_structure": "a calculated one from the Alexandria database"}, "ground_state": {"method": "r²SCAN", "program": "dft", "energy_above_hull_meV_per_atom": 17, "magnetic_order": "none"}, "notes_on_the_results": {"notes": ["With an eighth of the points on the mesh for the Fermi surface, λ comes out within 1%. The full mesh's density of states is within 3% of the converged one. The phonons' own mesh wasn't refined. At q = (0, 0, 0.5), q = (0, 1, 0), q = (0.5, 0.5, 0) and q = (0.5, 0.5, 0.5) in the reciprocal axes of the cell that is given, where a distortion would double the primitive cell, the phonons are merely interpolated, so an instability there could be missed."]}, "run_times": {"this_property": ["r²SCAN single point (12 atoms, 48 k-points): 12 s on 4 vCPUs (Intel Xeon).", "r²SCAN single point (12 atoms, 320 k-points): 15 s on 16 vCPUs (Intel Xeon).", "r²SCAN relaxation (12 atoms, 144 k-points, 2 steps): 10 s on 16 vCPUs (Intel Xeon).", "r²SCAN DFPT electron–phonon coupling with its ground state, Boltzmann resistivity and Eliashberg equations (12 atoms, 162 k-points, 6-point q-mesh, 3,072-point fine k- and q-mesh): 49 min on 60 vCPUs (Intel Xeon).", "Together these used 49 vCPU-hours."]}}